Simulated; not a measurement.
{"formula": "Pd2AuGa2", "space_group": "P4/mbm", "property": "orbital make-up of the electronic states", "method": {"name": "r²SCAN, with Löwdin's projections of the states", "program": "our DFT code", "known_error": "In our tests on 61 crystals, our DFT code and VASP agreed within 0.05 eV on a centre and 1 point on a share nine times in ten, but another choice of orbitals often changes a share by 10 to 60% of itself, and typically moves a centre by 0.1 eV, or by 0.3 for an early metal's d and 0.7 for a metal's p."}, "notes": ["Our DFT code projects the states on free atoms' orbitals, made orthogonal by Löwdin's method, and our own script averages over energy, so counts and shares are approximate.", "A shell's centre is the mean energy of the middle 80% of its filled states, over all its element's atoms, and its marks are the means around their 10% and 90% points. Its count includes its share of the bonds, so a formally empty shell has one too.", "Energies are from the Fermi level, and states are counted down to −12 eV, or −17 for Ga 4s and Ga 4p. A shell may have gaps between its marks, so its centre is a mean and needn't be a level. Weight in a distant band can pull a mark far out, and the centre too.", "Densities of states are of both spins, and are converged to about 5%, except beside narrow peaks and in dips. Those at the Fermi level are averaged over about 0.1 eV, so beside a steep edge they take in its tail.", "The rest of the states lies in shells that aren't named, such as most elements' outer s, or in no orbital, as between the atoms. Most metals' empty p shells aren't projected on, so their neighbours' counts and shares take in part of that weight.", "These states are calculated without spin–orbit coupling, which would split Au 5d."], "structure": {"cell": {"a": 7.137, "c": 3.019}, "sites": [["Pd", "4g", 0.1485, 0.6485, 0], ["Au", "2b", 0, 0, 0.5], ["Ga", "4h", 0.354, 0.854, 0.5]], "relaxed_in": "r²SCAN", "starting_structure": "a calculated one from the Alexandria database"}, "values": {"filled_shells": {"Pd 4d": {"electrons_per_atom": 9.3, "centre_eV": -3.49, "lower_mark_eV": -5.6, "upper_mark_eV": -1.9}, "Au 5d": {"electrons_per_atom": 9.7, "centre_eV": -4.59, "lower_mark_eV": -5.9, "upper_mark_eV": -2.7}, "Ga 4s": {"electrons_per_atom": 1.1, "centre_eV": -7.48, "lower_mark_eV": -9.7, "upper_mark_eV": -2.4}, "Ga 4p": {"electrons_per_atom": 2.2, "centre_eV": -3.99, "lower_mark_eV": -7.8, "upper_mark_eV": -0.6}}, "states_at_the_fermi_level_per_eV_per_atom": 0.3, "mean_states_per_eV_per_atom_in_ranges_from_the_fermi_level": {"−1.5 to 0 eV": 0.38, "−0.3 to 0 eV": 0.34, "0 to 0.3 eV": 0.24, "0 to 1.5 eV": 0.19}, "shares_at_the_fermi_level_percent": {"Ga 4p": 44, "Pd 4d": 29, "Ga 4s": 7, "Au 5d": 4, "the rest": 16}, "states_at_the_fermi_level_per_eV_per_atom_of_its_element": {"Pd 4d": 0.21, "Au 5d": 0.066, "Ga 4s": 0.054, "Ga 4p": 0.33}}, "ground_state": {"method": "r²SCAN", "program": "our DFT code", "energy_above_hull_meV_per_atom": 48, "magnetic_order": "none"}, "notes_on_the_results": {"notes": ["Within 1.5 eV of the Fermi level the density of states, per eV and atom and averaged over about 0.1 eV, is highest (0.46) at −0.60 eV. Within 1.5 eV of the Fermi level it is lowest (0.14) at +0.85 eV."]}, "run_times": {"this_property": ["Our DFT code, r²SCAN single point with density of states (10 atoms, 300 k-points, 1,782-point k-mesh for the density of states): 18 s on 16 vCPUs (AMD EPYC)."]}}